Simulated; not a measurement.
{"reaction": "SnBr4 + H2O → SnBr3(OH) + HBr", "what": "Exchange of Br in tin tetrabromide with H2O, in the gas", "ligands": {"OH": "hydroxo"}, "about": "Each species is calculated as one uncharged molecule in vacuum, in its lowest form found, whatever its form in a real solid, liquid or vapour. Molecules are chosen to fill series, and some have never been made.", "series": ["Exchange of Br in MBr4 with H2O, in the gas", "Exchange of X in SnX4 with H2O, in the gas", "Exchange of Br in SnBr4 with a co-reactant, in the gas"], "method": {"program": "The DFT code, in Gaussian basis sets, with all electrons and scalar relativity (X2C).", "structures": "Shapes, conformers and spins were searched with the learned potential OrbMol-v2. The lowest few of each spin were then relaxed in PBE0-D3(BJ), which also gave the harmonic vibrations. That used x2c-TZVPPall on C and H, and the energies' basis on other atoms.", "energies": "Single points on those structures, each with a search for lower electronic states, in x2c-TZVPPall (quadruple zeta from K on) with added diffuse functions, and with no counterpoise correction. Open shells are unrestricted, and so is a singlet where that lowers it. Each species has the spin that is lowest in ωB97M-V, which is the main method. ωB97M(2) is a double hybrid.", "CCSD(T)": "On restricted Hartree–Fock orbitals, in x2c-TZVPPall, plus MP2's change on going to x2c-QZVPPall with added diffuse functions. Hf to Hg instead have cc-pwCVTZ-PP and cc-pwCVQZ-PP, with core potentials. The valence is correlated, with any shells just under it, and the rest is frozen. It isn't extrapolated to a complete basis.", "thermal_terms": "An ideal gas at 1 bar, of rigid rotors with PBE0-D3(BJ)'s unscaled harmonic vibrations. The entropy of modes under about 100 cm⁻¹ is damped by Grimme's formula. Only one conformer counts, so entropies and free energies of floppy molecules are rough. All the methods share these terms, and the spin–orbit shift.", "charges_and_bond_orders": "Intrinsic charges and spin populations come from the DFT code's own form of intrinsic atomic orbitals, and bond orders are Wiberg–Mayer indices in similar orbitals.", "spin_orbit_coupling": "Its shift is that of self-consistent two-component PBE0, in a triple-zeta basis with spin–orbit core potentials on heavy atoms. A light degenerate radical has its first-order lowering instead, and a free F, Cl or Br atom has its hydride's shift plus that lowering (an atom's from the DFT code's built-in PBE atom)."}, "check_against_measurements": "This reaction counts as unchecked, as the check had too few cases like it. On 30 measured exchange enthalpies (nearly all the mean, per ligand, of replacing all of a centre's halides, methyls or hydrides with HF or water), ωB97M-V is off by a mean of 5 kJ/mol (11%), and passes the marks that were set beforehand.", "check_of_the_search": "Of 139 random reactions that were searched again, with 2.5 times the effort and other random starts, 0 of 263 species and 2 of 32 saddles came out over 4 kJ/mol lower. The largest fall in a barrier was 41 kJ/mol (13%). The reaction enthalpies moved by a mean of 0.1 kJ/mol (0.04%). That leaves out 1 whose repeat hadn't ended.", "products_less_reactants": {"enthalpy_at_298_K_kJ_per_mol": {"ωB97M-V": 70.9, "PBE0-D3(BJ)": 77.9, "r²SCAN-D4": 68.5, "ωB97M(2)": 71.2, "CCSD(T)": 71.1}, "agreement": "The 5 values agree on its sign. They span 9 kJ/mol, or 13% of ωB97M-V's.", "its_parts_kJ_per_mol": {"ωB97M-V electronic energy": 79.5, "spin–orbit shift": 0.7, "PBE0-D3(BJ) zero-point energy": -8.9, "heating to 298 K": -0.4}, "PBE0-D3(BJ)_entropy_at_298_K_J_per_mol_K": 33, "ωB97M-V_Gibbs_energy_at_1_bar_kJ_per_mol": {"298 K": 61, "500 K": 54, "700 K": 46}, "D3(BJ)_dispersion's_part_of_PBE0's_value_kJ_per_mol": 3.7}, "barrier": {"path": "One step, in the reactant's spin, in which one molecule of the co-reactant binds to the centre, and passes a hydrogen to the leaving ligand's donor atom. No other mechanism was searched, and one may be faster. Any complex of the two reactants isn't calculated here. Where a Lewis acid meets a base such as NH3 or H2O, the barrier from their complex can be higher by 100 kJ/mol or more.", "search": "It's the lowest found in 16 tries with the learned potential OrbMol-v2, refined in PBE0-D3(BJ). It was followed downhill to both sides in PBE0-D3(BJ) too.", "check_against_measurements": "This kind of step is unchecked, as the check had no such case. A check on 9 measured activation energies (of β-hydride elimination from alkyls of B, Al and Ga, and of the decay of SiH4, Si2H6 and GeH4) missed its marks, as only 5 gave a saddle in PBE0. With ωB97M-V added for such saddles, 9 of the same cases give one, and ωB97M-V is off by a mean of 10 kJ/mol (6.3%), and most on Si2H6, whose saddle lies under its products. Its changes between like molecules are 83% off, and too few are clear for a verdict.", "from_the_separate_reactants_to_the_saddle_without_tunnelling": {"enthalpy_at_298_K_kJ_per_mol": {"ωB97M-V": 76.7, "PBE0-D3(BJ)": 72.3, "r²SCAN-D4": 61.5, "ωB97M(2)": 79.2, "CCSD(T)": 80.3}, "agreement": "The 5 values agree on its sign. They span 19 kJ/mol, or 25% of ωB97M-V's.", "its_parts_kJ_per_mol": {"ωB97M-V electronic energy": 88.0, "spin–orbit shift": 0.6, "PBE0-D3(BJ) zero-point energy": -7.1, "heating to 298 K": -4.8}, "PBE0-D3(BJ)_entropy_at_298_K_J_per_mol_K": -128, "ωB97M-V_Gibbs_energy_at_1_bar_kJ_per_mol": {"298 K": 115, "500 K": 142, "700 K": 168}, "D3(BJ)_dispersion's_part_of_PBE0's_value_kJ_per_mol": -8.1}, "saddle_in_PBE0-D3(BJ)": {"imaginary_wavenumber_cm⁻¹": 475, "breaking": [{"bond": "O–H", "length_Å": 1.31, "order": 0.32}, {"bond": "Sn–Br", "length_Å": 3.24, "order": 0.15}], "forming": [{"bond": "Br–H", "length_Å": 1.601, "order": 0.6}, {"bond": "Sn–O", "length_Å": 2.024, "order": 0.56}], "moving_hydrogen's_intrinsic_charge_e": 0.25, "centre's_intrinsic_charge_e": 1.2, "atoms_Å": "Sn 0.000 0.000 0.000; Br -1.407 -2.483 -1.533; Br 1.177 0.298 -2.111; Br 0.122 2.193 1.113; Br 0.831 -1.663 1.560; O -2.017 -0.092 -0.144; H -2.060 -1.180 -0.872; H -2.449 0.711 -0.455"}}, "rates": {"method": "Transition-state theory for this one path, with no tunnelling or recrossing, for a free precursor molecule in 100 Pa of the co-reactant. It's capped where the step or its reverse would outrun the collisions of hard spheres 5 Å across. Where the two bind by over about 90 kJ/mol, most of the precursor can be held as their complex, and reacts more slowly than this. It's the forward rate alone, in the high-pressure limit, so a small molecule at a reactor's pressure can be far slower, and a surface far faster. The rates aren't checked against measurements, and an error of 10 kJ/mol changes one 8-fold at 300 °C. The methods share their entropies, whose error can be tenfold too, and isn't in the spread.", "200 °C": {"log10_of_the_rate_per_s": {"ωB97M-V": -5.3, "PBE0-D3(BJ)": -4.8, "r²SCAN-D4": -3.6, "ωB97M(2)": -5.5, "CCSD(T)": -5.7}, "spread_across_methods_in_powers_of_ten": 2.1, "in_ωB97M-V": {"set_by": "the saddle", "ΔH_kJ_per_mol": 77, "log10_of_the_prefactor_of_exp(−ΔH/RT)_per_s": 3.2}}, "300 °C": {"log10_of_the_rate_per_s": {"ωB97M-V": -3.7, "PBE0-D3(BJ)": -3.3, "r²SCAN-D4": -2.3, "ωB97M(2)": -4.0, "CCSD(T)": -4.1}, "spread_across_methods_in_powers_of_ten": 1.7, "in_ωB97M-V": {"set_by": "the saddle", "ΔH_kJ_per_mol": 78, "log10_of_the_prefactor_of_exp(−ΔH/RT)_per_s": 3.4}}, "400 °C": {"log10_of_the_rate_per_s": {"ωB97M-V": -2.6, "PBE0-D3(BJ)": -2.3, "r²SCAN-D4": -1.5, "ωB97M(2)": -2.8, "CCSD(T)": -2.9}, "spread_across_methods_in_powers_of_ten": 1.5, "in_ωB97M-V": {"set_by": "the saddle", "ΔH_kJ_per_mol": 79, "log10_of_the_prefactor_of_exp(−ΔH/RT)_per_s": 3.5}}}, "species": [{"species": "SnBr4", "name": "tin tetrabromide", "formula": "Br4Sn", "spin": "singlet", "starts_relaxed": {"by the learned potential": 16, "by DFT, until clearly higher": 3}, "in_PBE0-D3(BJ)": {"bonds_to_the_centre": [{"ligand": "Br", "count": 4, "distances_Å": {"Sn–Br": 2.445}, "bond_order": 0.88, "relaxed_force_constant_N_per_m": 203, "ligand's_intrinsic_charge_e": -0.26}], "angles_degrees": {"Br–Sn–Br": [109, 110]}, "centre's_charge_e": {"intrinsic": 1.03, "Bader": 1.76}, "dipole_moment_D": 0.01, "highest_filled_level_eV": -8.89, "orbital_gap_eV": 5.48, "zero_point_energy_kJ_per_mol": 8.6, "entropy_at_298_K_J_per_mol_K": 400, "strongest_harmonic_infrared_bands_[cm⁻¹,km/mol]": [[281, 125]], "atoms_Å": "Sn 0.000 0.000 0.000; Br -1.620 -1.107 -1.460; Br 2.194 -0.003 -1.079; Br -0.708 2.305 0.408; Br 0.134 -1.192 2.130"}}, {"species": "H2O", "name": "water", "formula": "H2O", "smiles": "O", "spin": "singlet"}, {"species": "SnBr3(OH)", "name": "tribromo(hydroxo)tin", "formula": "HBr3OSn", "spin": "singlet", "starts_relaxed": {"by the learned potential": 24, "by DFT, until clearly higher": 4}, "in_PBE0-D3(BJ)": {"bonds_to_the_centre": [{"ligand": "Br", "count": 2, "distances_Å": {"Sn–Br": 2.451}, "bond_order": 0.87, "relaxed_force_constant_N_per_m": 195, "ligand's_intrinsic_charge_e": -0.28}, {"ligand": "Br", "count": 1, "distances_Å": {"Sn–Br": 2.435}, "bond_order": 0.91, "relaxed_force_constant_N_per_m": 211, "ligand's_intrinsic_charge_e": -0.26}, {"ligand": "OH", "count": 1, "distances_Å": {"Sn–O": 1.941}, "bond_order": 0.75, "relaxed_force_constant_N_per_m": 350, "ligand's_intrinsic_charge_e": -0.44}], "angles_degrees": {"Br–Sn–Br": [109, 111], "Br–Sn–O": [105, 110]}, "centre's_charge_e": {"intrinsic": 1.25, "Bader": 1.95}, "dipole_moment_D": 1.07, "highest_filled_level_eV": -8.83, "orbital_gap_eV": 5.79, "zero_point_energy_kJ_per_mol": 40.4, "entropy_at_298_K_J_per_mol_K": 423, "strongest_harmonic_infrared_bands_[cm⁻¹,km/mol]": [[150, 37], [283, 108], [645, 79], [880, 79], [3885, 98]], "atoms_Å": "Sn 0.000 0.000 0.000; Br 1.219 -0.984 1.884; Br 0.641 -1.034 -2.109; Br 0.417 2.413 -0.040; O -1.900 -0.347 0.189; H -2.254 -0.049 1.031"}}, {"species": "HBr", "name": "hydrogen bromide", "formula": "HBr", "smiles": "Br", "spin": "singlet"}], "run_times": ["search over shapes, conformers and spins, with the learned potential OrbMol-v2, 4 runs (2 to 6 atoms): 10 to 23 s each on 4 vCPUs (AMD EPYC).", "PBE0-D3(BJ) relaxations and vibrations, in the DFT code (5 atoms): 225 s on 8 vCPUs (AMD EPYC).", "single points in four functionals, with PBE0's charges and bond orders, in the DFT code, 2 runs (5 to 8 atoms): 47 to 133 s each on 8 vCPUs (AMD EPYC).", "PBE0-D3(BJ) relaxations and vibrations, in the DFT code, 3 runs (2 to 6 atoms): 6 to 813 s each on 4 vCPUs (AMD EPYC).", "single points in four functionals, with PBE0's charges and bond orders, in the DFT code, 3 runs (2 to 6 atoms): 10 to 145 s each on 4 vCPUs (AMD EPYC).", "PBE0 single points without and with spin–orbit coupling, in the DFT code, 5 runs (2 to 8 atoms): 3 to 34 s each on 4 vCPUs (AMD EPYC).", "CCSD(T) in a triple-zeta basis, and MP2 in a quadruple-zeta one, in the DFT code, 3 runs (5 to 8 atoms): 59 to 222 s each on 16 vCPUs (AMD EPYC).", "CCSD(T) in a triple-zeta basis, and MP2 in a quadruple-zeta one, in the DFT code, 2 runs (2 to 3 atoms): 3 s each on 4 vCPUs (AMD EPYC).", "search for the saddle point, with the learned potential OrbMol-v2 (8 atoms): 79 s on 4 vCPUs (AMD EPYC).", "PBE0-D3(BJ) saddle search and vibrations, in the DFT code (8 atoms): 965 s on 8 vCPUs (AMD EPYC)."]}